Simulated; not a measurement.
{"formula": "ScMgIn", "space_group": "P6_3/mmc", "property": "electric field gradients and quadrupole couplings", "method": {"name": "r²SCAN", "program": "dft", "known_error": "In our tests on 74 crystals, 83 quadrupole couplings of various elements lay typically 10% from the measured ones, and within 25% four times in five, though small ones can be far off."}, "notes": ["The gradients are for atoms at rest. Vzz is the tensor's principal value of largest size. A coupling is the size of eQVzz/h, for the isotope's tabulated quadrupole moment Q (Stone, IAEA, INDC(NDS)-0833, 2021).", "Spin–orbit coupling is left out, which can move the gradients at and beside In. In our tests it moved some heavy elements' by next to nothing, and Bi's in Bi₂Se₃ by over half."], "caution": "Some of these results are doubtful; see the notes after them.", "structure": {"cell": {"a": 5, "c": 6.114}, "sites": [["Sc", "2c", "1/3", "2/3", 0.25], ["Mg", "2a", 0, 0, 0], ["In", "2d", "1/3", "2/3", 0.75]], "relaxed_in": "r²SCAN", "starting_structure": "a calculated one from the Open Quantum Materials Database"}, "values": {"sites": {"Sc": {"Vzz_1e21_V_per_m2": -1.28, "asymmetry": 0.0, "isotope": "45Sc", "quadrupole_coupling_size_MHz": 6.79, "highest_NQR_line_MHz": 1.46}, "Mg": {"Vzz_1e21_V_per_m2": -0.05, "asymmetry": 0.0, "isotope": "25Mg", "quadrupole_coupling_size_MHz": 0.233, "highest_NQR_line_MHz": 0.07}, "In": {"Vzz_1e21_V_per_m2": -3.41, "asymmetry": 0.0, "Vzz_axis": "along c (towards a neighbouring Sc)", "isotope": "115In", "quadrupole_coupling_size_MHz": 63.6, "highest_NQR_line_MHz": 10.6}}}, "ground_state": {"method": "r²SCAN", "program": "dft", "energy_above_hull_meV_per_atom": 0, "magnetic_order": "none"}, "notes_on_the_results": {"notes": ["By Löwdin's projections, In's p orbital along the axis of Vzz holds 1.04 electrons, and the two across it 1.08 each on average. These counts move charge from anions to cations, so they compare only between sites with like neighbours, and to about 0.03 electron. In our tests an imbalance of under 0.2 electron followed the gradient poorly.", "At Sc and Mg, a coarser mesh of k-points may change the gradient by up to a quarter, or by 0.04 × 10²¹ V/m² where it is small."]}, "run_times": {"this_property": ["r²SCAN single point with electric field gradients, 2 runs (6 atoms): 8 s (1,859 k-points) and 19 s (3,584 k-points) on 4 vCPUs (AMD EPYC).", "r²SCAN single point (6 atoms, 800 k-points): 9 s on 4 vCPUs (AMD EPYC).", "Together these used 2.4 vCPU-minutes."]}}